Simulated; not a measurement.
{"formula": "C8H7N3OS", "space_group": "P2_1/c", "property": "electric field gradients and quadrupole couplings", "method": {"name": "r²SCAN+rVV10", "program": "dft", "known_error": "In our tests on 74 crystals, 83 quadrupole couplings of various elements lay typically 10% from the measured ones, and within 25% four times in five, though small ones can be far off."}, "notes": ["The gradients are for atoms at rest. Vzz is the tensor's principal value of largest size. A coupling is the size of eQVzz/h, for the isotope's tabulated quadrupole moment Q (Stone, IAEA, INDC(NDS)-0833, 2021). A site's number counts its element's sites in the structure's order.", "Our tests had no ²H, and no ¹⁴N in a molecule. Where water or a CH₃, NH₃ or NH₄ group turns, a measured coupling is an average, and can be far smaller.", "The remaining notes are on the crystal's structure and ground state.", "In a crystal of molecules, the gap in r²SCAN+rVV10 was typically 35 to 45% narrower than by G₀W₀ in our tests."], "caution": "Some of these results are doubtful; see the notes after them.", "values": {"sites": {"C1": {"Vzz_1e21_V_per_m2": 1.64, "asymmetry": 0.73}, "C2": {"Vzz_1e21_V_per_m2": 3.61, "asymmetry": 0.55}, "C3": {"Vzz_1e21_V_per_m2": -3.4, "asymmetry": 0.26}, "C4": {"Vzz_1e21_V_per_m2": -3.43, "asymmetry": 0.48}, "C5": {"Vzz_1e21_V_per_m2": 2.31, "asymmetry": 0.59}, "C6": {"Vzz_1e21_V_per_m2": 3.37, "asymmetry": 0.84}, "C7": {"Vzz_1e21_V_per_m2": -2.34, "asymmetry": 0.31}, "C8": {"Vzz_1e21_V_per_m2": 2.42, "asymmetry": 0.1}, "H1": {"Vzz_1e21_V_per_m2": 2.83, "asymmetry": 0.07, "isotope": "2H", "quadrupole_coupling_size_MHz": 0.196, "highest_NQR_line_MHz": 0.151}, "H2": {"Vzz_1e21_V_per_m2": 2.8, "asymmetry": 0.06, "isotope": "2H", "quadrupole_coupling_size_MHz": 0.193, "highest_NQR_line_MHz": 0.148}, "H3": {"Vzz_1e21_V_per_m2": 2.71, "asymmetry": 0.06, "isotope": "2H", "quadrupole_coupling_size_MHz": 0.187, "highest_NQR_line_MHz": 0.143}, "H4": {"Vzz_1e21_V_per_m2": 2.69, "asymmetry": 0.04, "isotope": "2H", "quadrupole_coupling_size_MHz": 0.186, "highest_NQR_line_MHz": 0.141}, "H5": {"Vzz_1e21_V_per_m2": 2.84, "asymmetry": 0.04, "isotope": "2H", "quadrupole_coupling_size_MHz": 0.196, "highest_NQR_line_MHz": 0.149}, "H6": {"Vzz_1e21_V_per_m2": 2.68, "asymmetry": 0.07, "isotope": "2H", "quadrupole_coupling_size_MHz": 0.185, "highest_NQR_line_MHz": 0.142}, "H7": {"Vzz_1e21_V_per_m2": 2.81, "asymmetry": 0.03, "isotope": "2H", "quadrupole_coupling_size_MHz": 0.195, "highest_NQR_line_MHz": 0.147}, "O": {"Vzz_1e21_V_per_m2": -13.4, "asymmetry": 0.36, "isotope": "17O", "quadrupole_coupling_size_MHz": 8.29, "highest_NQR_line_MHz": 2.43}, "N1": {"Vzz_1e21_V_per_m2": -7.71, "asymmetry": 0.23, "Vzz_axis": "at 63° to its shortest bond (to C)", "isotope": "14N", "quadrupole_coupling_size_MHz": 3.81, "highest_NQR_line_MHz": 3.07}, "N2": {"Vzz_1e21_V_per_m2": -4.79, "asymmetry": 0.35, "Vzz_axis": "at 90° to its shortest bond (to C)", "isotope": "14N", "quadrupole_coupling_size_MHz": 2.37, "highest_NQR_line_MHz": 1.98}, "N3": {"Vzz_1e21_V_per_m2": -8.64, "asymmetry": 0.13, "Vzz_axis": "at 61° to its shortest bond (to C)", "isotope": "14N", "quadrupole_coupling_size_MHz": 4.27, "highest_NQR_line_MHz": 3.34}, "S": {"Vzz_1e21_V_per_m2": 20.7, "asymmetry": 0.97, "isotope": "33S", "quadrupole_coupling_size_MHz": 34.7, "highest_NQR_line_MHz": 19.9}}}, "structure": {"cell": {"a": 9.77, "b": 4.118, "c": 19.917, "beta": 100.25}, "sites": [["C", "4e", 0.0009, 0.1014, 0.1753], ["C", "4e", 0.0558, 0.1155, 0.8736], ["C", "4e", 0.1349, 0.6192, 0.575], ["C", "4e", 0.1367, 0.2234, 0.1763], ["C", "4e", 0.2056, 0.7253, 0.5231], ["C", "4e", 0.3366, 0.6148, 0.5226], ["C", "4e", 0.3422, 0.1869, 0.1201], ["C", "4e", 0.3994, 0.5636, 0.8437], ["H", "4e", 0.0542, 0.68, 0.285], ["H", "4e", 0.1596, 0.2113, 0.8736], ["H", "4e", 0.1501, 0.6081, 0.9857], ["H", "4e", 0.3336, 0.0807, 0.3047], ["H", "4e", 0.3578, 0.6914, 0.3445], ["H", "4e", 0.3948, 0.6849, 0.4833], ["H", "4e", 0.407, 0.0514, 0.3935], ["O", "4e", 0.198, 0.0787, 0.7172], ["N", "4e", 0.008, 0.725, 0.5765], ["N", "4e", 0.2053, 0.0983, 0.1235], ["N", "4e", 0.4047, 0.0869, 0.0711], ["S", "4e", 0.4343, 0.0633, 0.6835]], "relaxed_in": "r²SCAN+rVV10", "starting_structure": "a measured one from the Crystallography Open Database"}, "ground_state": {"method": "r²SCAN+rVV10", "program": "dft", "energy_above_hull_meV_per_atom": 241, "magnetic_order": "none"}, "notes_on_the_results": {"notes": ["By Löwdin's projections, N1's p orbital along the axis of Vzz holds 1.59 electrons, and the two across it 1.18 each on average; N2's p orbital along the axis of Vzz holds 1.45 electrons, and the two across it 1.21 each on average; N3's p orbital along the axis of Vzz holds 1.60 electrons, and the two across it 1.17 each on average. These counts move charge from anions to cations, so they compare only between sites with like neighbours, and to about 0.03 electron. In our tests such counts followed large changes of a gradient, but not always those of about 10%.", "Where the asymmetry is near 1, Vzz's sign and axis say little."]}, "run_times": {"this_property": ["r²SCAN+rVV10 single point with electric field gradients (80 atoms, 60 k-points): 34 s on 16 vCPUs (Intel Xeon).", "r²SCAN+rVV10 single point (80 atoms, 60 k-points): 63 s on 16 vCPUs (Intel Xeon).", "Together these used 26 vCPU-minutes."]}}